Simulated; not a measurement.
{"formula": "CuMnSe2", "space_group": "P-4m2", "property": "orbital make-up of the electronic states", "method": {"name": "r²SCAN, with Löwdin's projections of the states", "program": "our DFT code", "known_error": "In our tests on 61 crystals, our DFT code and VASP agreed within 0.05 eV on a centre and 1 point on a share nine times in ten, but another choice of orbitals often changes a share by 10 to 60% of itself, and typically moves a centre by 0.1 eV, or by 0.3 for an early metal's d and 0.7 for a metal's p."}, "notes": ["Our DFT code projects the states on free atoms' orbitals, made orthogonal by Löwdin's method, and our own script averages over energy, so counts and shares are approximate.", "A shell's centre is the mean energy of the middle 80% of its filled states, over all its element's atoms, and its marks are the means around their 10% and 90% points. Its count includes its share of the bonds, so a formally empty shell has one too.", "Energies are from the Fermi level, and states are counted down to −12 eV, or −17 for Se 4p. A shell may have gaps between its marks, so its centre is a mean and needn't be a level. Weight in a distant band can pull a mark far out, and the centre too.", "Densities of states are of both spins, and are converged to about 5%, except beside narrow peaks and in dips. Those at the Fermi level are averaged over about 0.1 eV, so beside a steep edge they take in its tail.", "The rest of the states lies in shells that aren't named, such as most elements' outer s, or in no orbital, as between the atoms. Most metals' empty p shells aren't projected on, so their neighbours' counts and shares take in part of that weight.", "These states are calculated without spin–orbit coupling, which would split Se 4p.", "The remaining notes are on the crystal's structure and ground state.", "Without a U, r²SCAN can turn an insulating sulfide or selenide with moments into a metal, as r²SCAN did GaV₄S₈ in our tests, though most such metals had no gap in HSE06 either.", "r²SCAN can give a metal moments that are too large, or that the real one lacks, and can choose the wrong order."], "caution": "The crystal's structure or ground state is in some doubt; see the notes after the results.", "values": {"filled_shells": {"Cu 3d": {"electrons_per_atom": 9.6, "centre_eV": -2.26, "lower_mark_eV": -3.7, "upper_mark_eV": -0.9}, "Mn 3d": {"electrons_per_atom": 5.3, "centre_eV": -3.12, "lower_mark_eV": -4.4, "upper_mark_eV": -1.3}, "Se 4p": {"electrons_per_atom": 4.9, "centre_eV": -3.15, "lower_mark_eV": -4.8, "upper_mark_eV": -0.7}}, "states_at_the_fermi_level_per_eV_per_atom": 0.43, "mean_states_per_eV_per_atom_in_ranges_from_the_fermi_level": {"−1.5 to 0 eV": 0.88, "−0.3 to 0 eV": 0.44, "0 to 0.3 eV": 0.37, "0 to 1.5 eV": 0.17}, "shares_at_the_fermi_level_percent": {"Se 4p": 57, "Cu 3d": 26, "Mn 3d": 12, "the rest": 5}, "states_at_the_fermi_level_per_eV_per_atom_of_its_element": {"Cu 3d": 0.44, "Mn 3d": 0.2, "Se 4p": 0.49}}, "structure": {"cell": {"a": 3.99, "c": 5.579}, "sites": [["Cu", "1a", 0, 0, 0], ["Mn", "1c", 0.5, 0.5, 0.5], ["Se", "2g", 0, 0.5, 0.2368]], "relaxed_in": "r²SCAN", "starting_structure": "a calculated one from the Alexandria database"}, "ground_state": {"method": "r²SCAN", "program": "our DFT code", "energy_above_hull_meV_per_atom": 30, "magnetic_order": "ferromagnetic"}, "notes_on_the_results": {"notes": ["Within 1.5 eV of the Fermi level the density of states, per eV and atom and averaged over about 0.1 eV, is highest (1.19) at −1.10 eV. It stays above half of that from −2.53 to −0.33 eV, which reaches beyond those 1.5 eV. Unaveraged, it is under 0.002, as in a gap or a very light band, from about +1.22 to +1.57 eV.", "The remaining notes are on the crystal's structure and ground state.", "The Mn ions lie on a symmetry axis and, by a rough count from the net moment, may have their d level partly filled, and no run started from a Jahn–Teller distortion that alternates from ion to ion. So r²SCAN could have missed a gap that needs such a distortion, or an order of the orbitals or charges."]}, "run_times": {"this_property": ["Our DFT code, r²SCAN single point with density of states (4 atoms, 567 k-points, 3,468-point k-mesh for the density of states, spin-polarised): 17 s on 16 vCPUs (AMD EPYC)."]}}